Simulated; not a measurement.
{"material": "ZrSSe on ZrSe₂", "family": "stacked monolayers of transition-metal dichalcogenides", "design": {"first": "ZrSe2", "second": "ZrSSe"}, "what": "The band offsets of one monolayer on another. The barrier for an electron is the second sheet's conduction edge less the first's, and for a hole the first's valence edge less the second's. Where a sheet's two faces are of different elements, the one named last faces the other sheet. A polar sheet's free structure may be given either way up. No sheet's stability was tested. Structures are Cartesian, in Å.", "method": "Each free sheet is relaxed in r²SCAN+rVV10 within its structure type, after a rough relaxation in PBEsol. Its band edges against the vacuum are HSE06's, with r²SCAN's shift by spin–orbit coupling. A slightly strained common cell, relaxed in r²SCAN+rVV10, adds the dipole that joining makes. It stands for a twisted or incommensurate stack, on which the spacing and binding depend. The sheets' mixing of states and screening of each other are left out, as are excitons, and an alloy is one ordered cell. All is in VASP, without spin polarisation.", "check_against_measurements": {"summary": "Five measured barriers for electrons, all between dichalcogenides of Mo, W or Pt, were missed by 0.07 eV on average, and the difference between two that share a sheet by 0.13 eV, against 0.29 for predicting no change. Three are differences of excitons' energies that neglect their binding, so are probably too small (Baranowski 2017, Catanzaro 2023, Zhao 2024), one is converted from a valence offset (Li 2021, with Goryca 2019's gaps), and the only one from tunnelling spectra was missed by 0.26 eV (Zhang 2025). No polar sheet, no sheet of Zr, Hf or Pd, and no gap or binding energy was checked.", "properties": {"barrier for electrons": {"bar": "missed, with only five measured junctions and four independent changes, where it asks for six of each (their error in a change was 0.13 eV, against 0.29 for predicting none)", "least_change_taken_as_resolved": "0.3 eV"}}, "failed": {"barrier for holes": "an error in a change of 1.12 eV, against a bar of 0.35 and 1.07 for predicting no change, mostly through three doubtful measurements among nine"}}, "caution": "Some of these results are doubtful; see the notes after them.", "first": {"name": "ZrSe2", "formula": "ZrSe2", "structure_type": "octahedra, like CdI₂", "edges_against_the_facing_vacuum_eV": {"r2SCAN": {"valence": -5.984, "conduction": -5.126}, "HSE06": {"valence": -6.212, "conduction": -4.981}, "HSE06_with_spin_orbit_shift": {"valence": -6.053, "conduction": -4.978}}, "edges_in_this_cell's_zone": ["Γ", "M"], "gap_eV": 1.075, "least_direct_gap_eV": 1.757, "vacuum_rise_from_far_to_facing_side_eV": -0.0, "before_relaxing": {"symbols": ["Se", "Zr", "Se"], "cell": [[3.8896, 0.0, 0.0], [-1.9448, 3.368492, 0.0], [0.0, 0.0, 17.069465]], "positions": [[0.0, 2.245662, 7.0], [0.0, 0.0, 8.534733], [1.9448, 1.122831, 10.069465]]}, "relaxed": {"symbols": ["Se", "Zr", "Se"], "cell": [[3.796468, 0.0, 0.0], [-1.898234, 3.287837, 0.0], [0.0, 0.0, 17.132523]], "positions": [[-0.0, 2.191892, 7.0], [-0.0, 0.0, 8.566262], [1.898234, 1.095946, 10.132523]]}}, "second": {"name": "ZrSSe", "formula": "ZrSeS", "structure_type": "octahedra, like CdI₂", "edges_against_the_facing_vacuum_eV": {"r2SCAN": {"valence": -6.253, "conduction": -5.174}, "HSE06": {"valence": -6.505, "conduction": -5.016}, "HSE06_with_spin_orbit_shift": {"valence": -6.389, "conduction": -5.012}}, "edges_in_this_cell's_zone": ["Γ", "M"], "gap_eV": 1.376, "least_direct_gap_eV": 1.981, "vacuum_rise_from_far_to_facing_side_eV": 0.084, "before_relaxing": {"symbols": ["S", "Zr", "Se"], "cell": [[3.6751, 0.0, 0.0], [-1.83755, 3.18273, 0.0], [0.0, 0.0, 17.151943]], "positions": [[-0.0, 2.12182, 7.0], [0.0, 0.0, 8.450097], [1.83755, 1.06091, 10.151943]]}, "relaxed": {"symbols": ["S", "Zr", "Se"], "cell": [[3.73564, 0.0, 0.0], [-1.86782, 3.235159, 0.0], [0.0, 0.0, 17.006284]], "positions": [[-0.0, 2.156773, 7.0], [-0.0, 0.0, 8.38677], [1.86782, 1.078386, 10.006284]]}}, "alignment": "type II, with electrons in ZrSSe and holes in ZrSe₂, 1.04 eV apart", "barriers_from_first_into_second_eV": {"electron": -0.033, "hole": 0.334}, "stack": {"principal_strains": [[-0.008, -0.008], [0.0082, 0.0082]], "spacing_A": 3.401, "rigid_binding_meV_per_A2": 13.85, "rise_of_second_sheet_by_the_dipole_eV": 0.001, "before_relaxing": {"symbols": ["Se", "Zr", "Se", "Se", "Zr", "Se", "Se", "Zr", "Se", "Se", "Zr", "Se", "Se", "Zr", "Se", "Se", "Zr", "Se", "Se", "Zr", "Se", "S", "Zr", "Se", "S", "Zr", "Se", "S", "Zr", "Se", "S", "Zr", "Se", "S", "Zr", "Se", "S", "Zr", "Se", "S", "Zr", "Se"], "cell": [[9.964366, 0.0, 0.0], [-4.982184, 8.629395, 0.0], [0.0, 0.0, 23.414807]], "positions": [[4.270442, 0.821847, 7.0], [6.405664, 1.232771, 8.566262], [4.982183, 2.876465, 10.132523], [3.558701, 4.520159, 7.0], [5.693923, 4.931083, 8.566262], [4.270442, 6.574777, 10.132523], [0.71174, 2.054618, 7.0], [2.846962, 2.465541, 8.566262], [1.42348, 4.109236, 10.132523], [2.846961, 8.218471, 7.0], [0.0, 0.0, 8.566262], [8.540885, 1.643694, 10.132523], [-1e-06, 5.75293, 7.0], [2.135221, 6.163854, 8.566262], [0.71174, 7.807548, 10.132523], [7.117403, 3.287388, 7.0], [-0.711741, 3.698312, 8.566262], [-2.135222, 5.342006, 10.132523], [-3.558703, 6.985701, 7.0], [-1.423481, 7.396624, 8.566262], [2.135221, 0.410924, 10.132523], [6.003923, 0.991847, 16.414807], [7.427404, 2.635541, 15.028037], [5.292183, 3.046465, 13.408523], [3.156961, 3.457388, 16.414807], [4.580442, 5.101083, 15.028037], [2.445221, 5.512007, 13.408523], [-2.536962, 8.388471, 16.414807], [3.868702, 1.402771, 15.028037], [1.733481, 1.813695, 13.408523], [0.309999, 5.92293, 16.414807], [1.73348, 7.566624, 15.028037], [-0.401741, 7.977548, 13.408523], [-0.401741, 2.224618, 16.414807], [1.02174, 3.868312, 15.028037], [-1.113481, 4.279236, 13.408523], [3.868701, 7.1557, 16.414807], [0.31, 0.17, 15.028037], [8.139145, 0.580924, 13.408523], [6.715663, 4.690159, 16.414807], [-1.825222, 6.333854, 15.028037], [6.003923, 6.744777, 13.408523]]}, "relaxed": {"symbols": ["Se", "Zr", "Se", "Se", "Zr", "Se", "Se", "Zr", "Se", "Se", "Zr", "Se", "Se", "Zr", "Se", "Se", "Zr", "Se", "Se", "Zr", "Se", "S", "Zr", "Se", "S", "Zr", "Se", "S", "Zr", "Se", "S", "Zr", "Se", "S", "Zr", "Se", "S", "Zr", "Se", "S", "Zr", "Se"], "cell": [[9.964366, 0.0, 0.0], [-4.982184, 8.629395, 0.0], [0.0, 0.0, 23.540889]], "positions": [[4.269919, 0.820612, 7.000644], [6.407255, 1.233211, 8.582151], [4.979746, 2.875167, 10.148306], [3.557813, 4.5213, 7.000693], [5.692808, 4.932517, 8.582349], [4.268882, 6.575951, 10.166657], [0.712651, 2.05466, 7.00027], [2.846106, 2.463913, 8.581816], [1.42222, 4.107463, 10.165188], [2.847382, 8.218738, 7.000199], [8.8e-05, -0.000341, 8.58217], [8.543121, 1.6478, 10.159821], [-0.000139, 5.752617, 7.001049], [2.135238, 6.164961, 8.581394], [0.716384, 7.807136, 10.158849], [7.118182, 3.287841, 7.000724], [-0.710119, 3.698248, 8.581254], [-2.137988, 5.344332, 10.1634], [-3.559111, 6.985328, 7.0], [-1.424795, 7.395692, 8.582129], [2.136072, 0.406796, 10.164629], [6.003281, 0.991951, 16.539642], [7.427879, 2.635764, 15.167775], [5.295049, 3.047629, 13.575202], [3.156437, 3.456485, 16.539822], [4.579655, 5.102431, 15.168214], [2.446209, 5.513569, 13.557784], [-2.53799, 8.388955, 16.54031], [3.868942, 1.402842, 15.167408], [1.731634, 1.81695, 13.558979], [0.310843, 5.922685, 16.540073], [1.733658, 7.565325, 15.16849], [-0.40661, 7.978541, 13.564071], [-0.402218, 2.22432, 16.539876], [1.021898, 3.867481, 15.169399], [-1.111183, 4.27614, 13.560189], [3.869911, 7.154034, 16.540889], [0.310324, 0.169519, 15.167894], [8.137914, 0.575272, 13.56315], [6.716398, 4.693254, 16.539857], [-1.825911, 6.334224, 15.168578], [6.005805, 6.746584, 13.55618]]}}, "notes_on_the_results": {"warnings": ["One barrier is too near zero for this method to settle the type of alignment."]}, "run_times": ["r²SCAN+rVV10 relaxation of a free sheet in VASP, on 8×8 k-points (3 atoms): 303 s on 16 vCPUs (Intel Xeon).", "r²SCAN and HSE06 bands of a free sheet in VASP, on 12×12 k-points, 2 runs (3 atoms): 125 to 206 s each on 16 vCPUs (AMD EPYC, Intel Xeon).", "r²SCAN bands of a free sheet with spin–orbit coupling in VASP, on 24×24 k-points, 2 runs (3 atoms): 168 to 272 s each on 16 vCPUs (AMD EPYC).", "r²SCAN+rVV10 relaxation of a free sheet in VASP, on 9×9 k-points (3 atoms): 398 s on 16 vCPUs (AMD EPYC).", "r²SCAN+rVV10 search for the stack's spacing in VASP, on 3×3 k-points (42 atoms): 1,641 s on 16 vCPUs (Intel Xeon).", "r²SCAN+rVV10 relaxation of the stack in VASP, on 3×3 k-points (42 atoms): 1,301 s on 16 vCPUs (AMD EPYC).", "r²SCAN+rVV10 energy and dipole of the stack in VASP, on 3×3 k-points (42 atoms): 757 s on 16 vCPUs (AMD EPYC).", "r²SCAN+rVV10 energy and dipole of the stack's lower sheet in VASP, on 3×3 k-points (21 atoms): 492 s on 16 vCPUs (AMD EPYC).", "r²SCAN+rVV10 energy and dipole of the stack's upper sheet in VASP, on 3×3 k-points (21 atoms): 517 s on 16 vCPUs (Intel Xeon)."]}